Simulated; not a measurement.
{"formula": "Ba2PdPt3Ge4", "space_group": "P-4m2", "property": "Bader charges", "method": {"name": "r²SCAN, with Bader's analysis of the density", "program": "our DFT code", "known_error": "In our tests on over 100 crystals, our DFT code's and VASP's mean charges of an element differed by 0.01 e in the median, and by about 0.3 e at most, in perchlorates, where our DFT code's match a calculation with all the electrons."}, "notes": ["Sites are numbered by element in the order of the structure's list, and are given only where an element's atoms differ by 0.05 e or more.", "A Bader charge is not an oxidation state: in a salt it's usually smaller, and in an alloy it also counts how the atoms share the space.", "Our own script averages the atoms' charges, and gives any maximum of the density on a bond between two like atoms of a non-metal or metalloid to those atoms.", "Electrons between the atoms, as in an electride, count as an atom's unless the density has a maximum there.", "The values leave out spin–orbit coupling."], "structure": {"cell": {"a": 4.535, "c": 10.163}, "sites": [["Ba", "2g", 0, 0.5, 0.2535], ["Pd", "1a", 0, 0, 0], ["Pt", "1b", 0.5, 0.5, 0], ["Pt", "2g", 0, 0.5, 0.6193], ["Ge", "1c", 0.5, 0.5, 0.5], ["Ge", "1d", 0, 0, 0.5], ["Ge", "2g", 0, 0.5, 0.8807]], "relaxed_in": "r²SCAN", "starting_structure": "a calculated one from the Alexandria database"}, "values": {"mean_charges_e": {"Ba": 1.29, "Pd": -0.46, "Pt": -1.03, "Ge": 0.24}, "charges_of_unlike_sites_e": {"Pt1": -0.89, "Pt2": -1.1, "Ge1": 0.29, "Ge2": 0.29, "Ge3": 0.18}, "mean_basin_volumes_Å3": {"Ba": 23.6, "Pd": 20.2, "Pt": 24.3, "Ge": 17.2}}, "ground_state": {"method": "r²SCAN", "program": "our DFT code", "energy_above_hull_meV_per_atom": 27, "magnetic_order": "none"}, "run_times": {"this_property": ["Our DFT code, r²SCAN single point with Bader charges (10 atoms, 432 k-points): 45 s on 4 vCPUs (AMD EPYC)."]}}